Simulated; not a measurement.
{"formula": "Mg3BiSb", "space_group": "P3m1", "property": "band gap under pressure", "method": {"name": "r²SCAN+rVV10, from cells of slightly less and more volume with the shape and atoms relaxed, at 0 K", "program": "dft", "known_error": "In our tests of r²SCAN on nine mostly stiff crystals without moments, the gap's dE/d ln V was on average 1.0 eV from the measured one and its dE/dP 7 meV per GPa, though a soft crystal's error per GPa can be many times that."}, "notes": ["The remaining notes are on the crystal's structure and ground state.", "The ground state's two gaps alone don't show whether spin–orbit coupling has inverted the bands.", "Without spin–orbit coupling, the gap in r²SCAN+rVV10 of a compound of Pb, Bi or Po can be far wider than the real one, as it is in PbTe and Bi₂Te₃.", "With spin–orbit coupling a gap in r²SCAN+rVV10 is usually too narrow, unless the bands are inverted, so it needn't be nearer the real one than the gap without."], "caution": "Some of these results are doubtful; see the notes after them.", "values": {"gap_slope_with_pressure_meV_per_GPa": 21.0, "gap_slope_with_log_volume_eV": -0.94, "least_direct_gap_slope_with_log_volume_eV": -4.17, "hydrostatic_bulk_modulus_GPa": 44.8}, "structure": {"cell": {"a": 4.599, "c": 7.295}, "sites": [["Mg", "1a", 0, 0, 0], ["Mg", "1b", "1/3", "2/3", 0.2624], ["Mg", "1c", "2/3", "1/3", 0.6403], ["Bi", "1a", 0, 0, 0.412], ["Sb", "1b", "1/3", "2/3", 0.8627]], "relaxed_in": "r²SCAN+rVV10", "starting_structure": "a calculated one from the Materials Project"}, "ground_state": {"method": "r²SCAN+rVV10", "program": "dft", "energy_above_hull_meV_per_atom": 6, "band_gap_eV": 0.43, "band_gap_with_spin_orbit_eV": 0.09, "magnetic_order": "none"}, "notes_on_the_results": {"notes": ["With 2% less and more volume (steps of 0.02 in ln V), and the shape and atoms relaxed, the pressure changes by +0.93 and −0.86 GPa, which is a bulk modulus of 44.8 GPa. Each 1% of volume changes a by 0.32% and c by 0.36%.", "The r²SCAN+rVV10 gap changes by +18 meV when squeezed and by −19 meV when stretched, so dE/d ln V is −0.94 eV and dE/dP is 21.0 meV per GPa.", "The least direct gap changes by +83 meV when squeezed and by −84 meV when stretched, so its dE/d ln V is −4.17 eV and its dE/dP is 93.2 meV per GPa.", "A slope of under 1 eV in the volume is within the method's error, so even its sign is unsure.", "Spin–orbit coupling more than halves the gap in r²SCAN+rVV10, so these values, which leave it out, may be far off."]}, "run_times": {"this_property": ["r²SCAN+rVV10 relaxation in a fixed cell, 5 runs (5 atoms, 320 k-points): from 13 s (1 step) to 20 s (3 steps) on 4 vCPUs (AMD EPYC), summing to 80 s.", "r²SCAN+rVV10 single point with band energies, 3 runs (5 atoms, 240 k-points, bands at 48 k-points): 11 to 13 s each on 4 vCPUs (AMD EPYC), summing to 36 s.", "Together these used 7.7 vCPU-minutes."]}}